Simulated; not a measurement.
{"formula": "NdNiGa", "space_group": "Pnma", "property": "Bader charges", "method": {"name": "r²SCAN, with Bader's analysis of the density", "program": "our DFT code", "known_error": "In our tests on ten compounds of lanthanides with 4f in the core, our DFT code's charge on the lanthanide was 0.03 to 0.08 e higher than VASP's, and no other element's differed by more."}, "notes": ["A Bader charge is not an oxidation state: in a salt it's usually smaller, and in an alloy it also counts how the atoms share the space.", "Our own script averages the atoms' charges, and gives any maximum of the density on a bond between two like atoms of a non-metal or metalloid to those atoms.", "Electrons between the atoms, as in an electride, count as an atom's unless the density has a maximum there.", "The remaining notes are on the crystal's structure and ground state.", "Nd is calculated as trivalent, with its 4f electrons held in the core, so their moment and levels are left out. Its PAW file is pslibrary's, regenerated with an added f projector that was set by agreement with VASP."], "structure": {"cell": {"a": 7.366, "b": 4.533, "c": 6.792}, "sites": [["Nd", "4c", 0.0317, 0.25, 0.183], ["Ni", "4c", 0.351, 0.25, 0.9249], ["Ga", "4c", 0.185, 0.25, 0.6092]], "relaxed_in": "r²SCAN", "starting_structure": "a calculated one from the Materials Project"}, "values": {"mean_charges_e": {"Nd": 1.3, "Ni": -0.8, "Ga": -0.5}, "mean_basin_volumes_Å3": {"Nd": 20.1, "Ni": 17.4, "Ga": 19.2}}, "ground_state": {"method": "r²SCAN", "program": "our DFT code", "energy_above_hull_meV_per_atom": 0, "magnetic_order_without_4f_moments": "none"}, "run_times": {"this_property": ["Our DFT code, r²SCAN single point with Bader charges (12 atoms, 400 k-points): 21 s on 16 vCPUs (AMD EPYC)."]}}